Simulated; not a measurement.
{"formula": "Ca7Sb3O2", "space_group": "I4/mmm", "property": "optical response and colour of a metal", "method": {"name": "r²SCAN", "program": "dft", "known_error": "In our tests on 21 metals, its reflectance near 633 nm missed the measured one by 4 percentage points in the median, but by 19 to 28 in copper, TiN and AuAl₂, and in an earlier test by 38 in VN."}, "notes": ["The spectrum is that of independent particles, without local fields or spin–orbit coupling. The free electrons' damping isn't calculated, but taken as 0.1 eV. The transitions between bands are smeared by 0.1 eV, and their lifetimes, which would smooth peaks and dips, are left out.", "A reflectance is a flat surface's at normal incidence, and the colour is that of its mirror reflection in daylight. They and ε are means over polarisations. The film is free-standing and has that mean ε, and the sunlight is AM1.5G. The sphere is far smaller than the wavelength, and a value for a range is a mean over photon energy.", "The lowest plasmon is taken as the first energy at which ε₁ rises through zero with an ε₂ under 2, or under 5 if that zero is sharp. The strongest peak of energy loss can lie far higher. Over 8 eV ε₁ often grazes zero, so the plasmon can be many eV wide, and another zero could have counted. Its energy hasn't been tested against measurement."], "values": {"unscreened_plasma_energy_of_free_electrons_eV": 1.97, "least_unscreened_plasma_energy_over_polarisations_eV": 0.88, "polarisation_of_plasmon_and_onset": "across c", "lowest_plasmon_eV": 8.88, "interband_onset_eV": null, "reflectance_percent": {"450 nm": 33, "550 nm": 24, "633 nm": 18, "650 nm": 18}, "permittivity_at_633_nm": {"ε1": 6.2, "ε2": 0.63}, "interband_ε2": {"0.5 eV": 13, "0.75 eV": 11, "1 eV": 6.8, "1.25 eV": 1.9, "1.5 eV": 0.81, "2 eV": 0.49, "3 eV": 8.0, "5 eV": 9.2}, "colour_CIELAB": {"L*": 56, "a*": -2, "b*": -14, "C*": 14}, "sunlight_absorbed_by_an_opaque_piece_percent": 73, "daylight_through_a_10_nm_film_percent": 80, "width_of_hyperbolic_range_eV": 0.1, "absorption_of_a_small_sphere_in_water_um2_per_um3": {"400 to 700 nm": 3.5, "700 to 1350 nm": 9.4}, "mean_interband_ε2_from_800_to_2500_nm": 6.5}, "structure": {"cell": {"a": 4.708, "c": 26.18}, "sites": [["Ca", "2a", 0, 0, 0], ["Ca", "4e", 0, 0, 0.1993], ["Ca", "8g", 0, 0.5, 0.0939], ["Sb", "2b", 0, 0, 0.5], ["Sb", "4e", 0, 0, 0.3205], ["O", "4e", 0, 0, 0.0898]], "relaxed_in": "r²SCAN", "starting_structure": "a calculated one from the Alexandria database"}, "ground_state": {"method": "r²SCAN", "program": "dft", "energy_above_hull_meV_per_atom": 54, "magnetic_order": "none"}, "notes_on_the_results": {"notes": ["The free electrons' plasma energy is 1.97 eV (2.3 across c and 0.9 along c). The plasmon is given for light polarised across c, where the crystal conducts best. That polarisation's ε₁ first rises through zero at 1.18 eV, but with an ε₂ of 2.7 that is too damped to count as a plasmon. With such a loss a zero counts only if its width is under a fifth of its energy, and this one's width is 0.42 eV. The lowest zero that is sharp, or has little loss, is the plasmon at 8.88 eV. By axis, the lowest plasmons are: none under 8 eV (a zero at 1.18 eV is too damped) across c and 1.22 eV (a zero at 0.19 eV is too damped) along c.", "Up to 8 eV, the mean ε₂ of the transitions between bands has local peaks of 14 at 0.6 eV, 10 at 3.3 eV and 11 at 4.6 eV. For light polarised across c, the ε₂ of the transitions between bands is already over 1 at 0.3 eV, the lowest energy that is looked at, so no onset is given. But it falls under 1 higher up. Counting only energies below 5 eV, it stays there longest from 1.48 eV, and that stretch ends at 2.42 eV. A clear window, in which it stays under 1 just above the plasmon, is looked for only where the plasmon lies under 5 eV.", "At 633 nm, depending on the polarisation, it reflects 17% across c and 20% along c, a contrast of 3 points.", "Between 0.5 and 5 eV, a small sphere of it in water absorbs with its most prominent peak at 1.12 eV, where its cross-section for each volume is 22 μm² per μm³ and ε is −2.6 + 4.6i for the polarisation that absorbs most. By 5 eV that cross-section has risen further, to 52. The sphere's plasmon needs ε₁ near −3.5 and a small ε₂.", "From 0.3 eV, the lowest energy that is looked at, to 0.40 eV the crystal is hyperbolic: ε₁ is negative for one polarisation and positive for another, and in both larger in size than ε₂. The loss matters least at 0.30 eV, where ε is −42 + 31i across c and 13 + 3.9i along c. Its upper end is set by the negative ε₁, and just beyond it ε is −19 + 20i across c."]}, "run_times": {"this_property": ["r²SCAN single point with independent-particle optics (12 atoms, 243 k-points, 182 bands, k·p interpolation between the k-points): 1.9 min on 4 vCPUs (AMD EPYC)."]}}